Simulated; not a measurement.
{"formula": "HfNb2C3", "space_group": "P-3m1", "property": "electric field gradients and quadrupole couplings", "method": {"name": "r²SCAN", "program": "dft", "known_error": "In our tests on 74 crystals, 83 quadrupole couplings of various elements lay typically 10% from the measured ones, and within 25% four times in five, though small ones can be far off."}, "notes": ["The gradients are for atoms at rest. Vzz is the tensor's principal value of largest size. A coupling is the size of eQVzz/h, for the isotope's tabulated quadrupole moment Q (Stone, IAEA, INDC(NDS)-0833, 2021). A site's number counts its element's sites in the structure's order.", "Spin–orbit coupling is left out, which can move the gradients at and beside Hf. In our tests it moved some heavy elements' by next to nothing, and Bi's in Bi₂Se₃ by over half."], "caution": "Some of these results are doubtful; see the notes after them.", "structure": {"cell": {"a": 3.206, "c": 7.841}, "sites": [["Hf", "1a", 0, 0, 0], ["Nb", "2d", "1/3", "2/3", 0.3399], ["C", "1b", 0, 0, 0.5], ["C", "2d", "1/3", "2/3", 0.828]], "relaxed_in": "r²SCAN", "starting_structure": "a calculated one from the Open Quantum Materials Database"}, "values": {"sites": {"Hf": {"Vzz_1e21_V_per_m2": 4.45, "asymmetry": 0.0, "isotope": "177Hf", "quadrupole_coupling_size_MHz": 363, "highest_NQR_line_MHz": 77.8}, "Nb": {"Vzz_1e21_V_per_m2": -1.15, "asymmetry": 0.0, "Vzz_axis": "along c", "isotope": "93Nb", "quadrupole_coupling_size_MHz": 8.92, "highest_NQR_line_MHz": 1.49}, "C1": {"Vzz_1e21_V_per_m2": 0.13, "asymmetry": 0.0}, "C2": {"Vzz_1e21_V_per_m2": -0.13, "asymmetry": 0.0}}}, "ground_state": {"method": "r²SCAN", "program": "dft", "energy_above_hull_meV_per_atom": 0, "magnetic_order": "none"}, "notes_on_the_results": {"notes": ["By Löwdin's projections, Nb's d orbitals hold 3.89 electrons, and dxy + dx²−y² − (dxz + dyz)/2 − dz² is −0.03, with z along the axis of Vzz. These counts move charge from anions to cations, so they compare only between sites with like neighbours, and to about 0.03 electron. A positive imbalance makes Vzz more positive, but uneven p orbitals, which aren't counted, often outweigh it.", "At Hf, C1 and C2, a coarser mesh of k-points may change the gradient by up to a quarter, or by 0.04 × 10²¹ V/m² where it is small."]}, "run_times": {"this_property": ["r²SCAN single point with electric field gradients (6 atoms, 6,561 k-points): 11 s on 16 vCPUs (AMD EPYC).", "r²SCAN single point with electric field gradients (6 atoms, 3,087 k-points): 17 s on 4 vCPUs (AMD EPYC).", "r²SCAN single point (6 atoms, 1,125 k-points): 10 s on 4 vCPUs (AMD EPYC).", "Together these used 4.7 vCPU-minutes."]}}